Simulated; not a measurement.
{"formula": "ZnSe2O5", "space_group": "C2/c", "property": "band gap", "method": {"name": "HSE06, without phonons or spin–orbit coupling, but for the values that name the coupling", "program": "dft", "known_error": "In our tests on crystals other than halides to which it gave 4 to 6 eV, HSE06 missed 14 measured band gaps by 0.4 eV on average, nearly always too narrow, and 28 edges of absorption by as much, either way."}, "notes": ["HSE06's band edges were sought on its k-mesh, at points where the ground state's bands lie at or near their edges, and where its own levels pointed to a narrower gap. So a place that symmetry doesn't fix is usually taken from those bands, and is only rough.", "Coordinates of k are in the reciprocal axes of the conventional cell."], "values": {"band_gap_eV": 4.48, "gap_type": "indirect", "valence_top_at": "near k = (0.43, 0, 0.21)", "conduction_bottom_at": "Γ", "least_direct_gap_eV": 4.61, "least_direct_gap_at": "near k = (0.29, 0, 0.19)", "band_gap_with_spin_orbit_eV": 4.47}, "structure": {"cell": {"a": 7.96, "b": 10.628, "c": 5.749, "beta": 118.08}, "sites": [["Zn", "4e", 0, 0.0795, 0.25], ["Se", "8f", 0.1524, 0.3566, 0.1242], ["O", "4e", 0, 0.4227, 0.25], ["O", "8f", 0.1481, 0.0663, 0.6627], ["O", "8f", 0.1908, 0.2091, 0.2336]], "relaxed_in": "r²SCAN", "starting_structure": "a guess, made by putting other elements into another crystal's structure, and relaxing or resizing it with learned potentials"}, "ground_state": {"method": "r²SCAN", "program": "dft", "energy_above_hull_meV_per_atom": 7, "band_gap_eV": 3.48, "magnetic_order": "none"}, "notes_on_the_results": {"notes": ["The gap with spin–orbit coupling is HSE06's, less the 0.01 eV that the coupling takes from the gap in r²SCAN on this structure.", "The remaining notes are on the crystal's structure and ground state.", "The crystal lies 7 meV per atom above another structure of this formula, one from the Materials Project in space group Pbcn."]}, "run_times": {"this_property": ["HSE06 single point with band energies (16 atoms, 24 k-points, bands at 5 k-points): 16 s on 16 vCPUs (AMD EPYC).", "r²SCAN+SOC single point with band energies (16 atoms, 45 k-points, with a search for the band edges over many further k-points): 16 s on 16 vCPUs (AMD EPYC).", "Together these used 8.5 vCPU-minutes.", "Of these, the runs added for a study of the band edges with spin–orbit coupling (methods run: r²SCAN+SOC) used 4.3 vCPU-minutes.", "A calculation may also rest on runs that weren't added for it."]}}